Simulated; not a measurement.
{"formula": "MnNi2PdN", "space_group": "P4/mmm", "property": "plasma frequency and Fermi velocity", "method": {"name": "r²SCAN", "program": "The DFT code and BoltzTraP2 26.3.1", "known_error": "In our tests on 28 metals, its plasma frequencies missed the measured ones by 13% in the median and were mostly too high, most of all in the magnets Fe and FeSn, at 1.7 and 2.6 times the measured."}, "notes": ["BoltzTraP2 interpolated the bands from 322 irreducible k-points. The sums over the Fermi surface are at 300 K, without spin–orbit coupling. The plasma frequency is Drude's, unscreened. All electrons are taken to have one mean free path λ, which isn't calculated. Correlations that make electrons heavier are left out.", "These are the figures of the magnetic order that is given, and can change much with that order.", "The remaining notes are on the crystal's structure and ground state.", "r²SCAN can give a metal moments that are too large, or that the real one lacks, and can choose the wrong order."], "caution": "The crystal's structure or ground state is in some doubt; see the notes after the results.", "structure": {"cell": {"a": 3.784, "c": 3.939}, "sites": [["Mn", "1a", 0, 0, 0], ["Ni", "2e", 0, 0.5, 0.5], ["Pd", "1c", 0.5, 0.5, 0], ["N", "1b", 0, 0, 0.5]], "relaxed_in": "r²SCAN", "starting_structure": "a calculated one from the Alexandria database"}, "values": {"plasma_frequency_eV": 4.15, "rms_fermi_velocity_1e5_m_per_s": 3.7, "resistivity_times_mean_free_path_1e-16_ohm_m2": 11.4, "lowest_plasma_frequency_eV": 4.04, "highest_plasma_frequency_eV": 4.35, "resistivity_times_mean_free_path_along_best_axis_1e-16_ohm_m2": 10.6, "resistivity_times_mean_free_path_along_worst_axis_1e-16_ohm_m2": 11.8, "spin_polarisation_of_current_percent": 6}, "ground_state": {"method": "r²SCAN", "program": "dft", "energy_above_hull_meV_per_atom": 0, "magnetic_order": "ferromagnetic", "kind_of_order_is_decided_in_this_method": false}, "notes_on_the_results": {"notes": ["The plasma frequency is 4.04 eV in the ab plane and 4.35 along c, with a root mean square of 4.15.", "The resistivity times λ is 11.8 × 10⁻¹⁶ Ω m² in the ab plane and 10.6 along c, with a harmonic mean of 11.4.", "The mean plasma frequency is 3.02 eV for the majority spin and 2.84 eV for the minority spin, which add in squares. In these sums the two spins have 0.17 and 0.37 states per eV and atom, with root-mean-square velocities of 4.80 and 3.06 × 10⁵ m/s. With one relaxation time, the current's spin polarisation is 6%, in favour of the majority spin.", "The remaining notes are on the crystal's structure and ground state.", "The magnetic order is undecided, since the lowest states are too close to rank with confidence."]}, "run_times": {"this_property": ["r²SCAN single point with band energies (5 atoms, 1,792 k-points, bands at 135 k-points, spin-polarised): 17 s on 4 vCPUs (AMD EPYC).", "r²SCAN single point with band energies, 2 runs (5 atoms, 1,792 k-points, spin-polarised): 11 s (bands at 320 k-points) and 12 s (bands at 322 k-points) on 16 vCPUs (AMD EPYC).", "BoltzTraP2, band interpolation and Boltzmann transport, 2 runs (5 atoms): 6 s (9 bands, 135 irreducible k-points) and 7 s (10 bands, 322 irreducible k-points) on 4 vCPUs (AMD EPYC).", "Together these used 8.1 vCPU-minutes."]}}